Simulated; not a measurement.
{"formula": "Ba3AgAu", "space_group": "P-1", "property": "electric field gradients and quadrupole couplings", "method": {"name": "r²SCAN", "program": "dft", "known_error": "These runs use's own PAW data, which differ from the ground state's."}, "notes": ["The gradients are for atoms at rest. Vzz is the tensor's principal value of largest size. A coupling is the size of eQVzz/h, for the isotope's tabulated quadrupole moment Q (Stone, IAEA, INDC(NDS)-0833, 2021). A site's number counts its element's sites in the structure's order.", "Spin–orbit coupling is left out, which can move the gradients at and beside Au. In our tests it moved some heavy elements' by next to nothing, and Bi's in Bi₂Se₃ by over half."], "caution": "Some of these results are doubtful; see the notes after them.", "structure": {"cell": {"a": 6.764, "b": 8.295, "c": 8.284, "alpha": 97.76, "beta": 105.68, "gamma": 106.83}, "sites": [["Ba", "2i", -0.0695, 0.4449, 0.2148], ["Ba", "2i", 0.259, 0.116, 0.893], ["Ba", "2i", 0.4294, 0.2108, 0.4621], ["Ag", "2i", 0.0677, 0.8413, 0.4878], ["Au", "2i", 0.2377, 0.8353, 0.1685]], "relaxed_in": "r²SCAN", "starting_structure": "a calculated one from the Alexandria database"}, "values": {"sites": {"Ba1": {"Vzz_1e21_V_per_m2": -6.49, "asymmetry": 0.99, "isotope": "137Ba", "quadrupole_coupling_size_MHz": 37.0, "highest_NQR_line_MHz": 21.4}, "Ba2": {"Vzz_1e21_V_per_m2": -4.99, "asymmetry": 0.86, "isotope": "137Ba", "quadrupole_coupling_size_MHz": 28.5, "highest_NQR_line_MHz": 15.9}, "Ba3": {"Vzz_1e21_V_per_m2": 5.24, "asymmetry": 0.92, "isotope": "137Ba", "quadrupole_coupling_size_MHz": 29.9, "highest_NQR_line_MHz": 16.9}, "Ag": {"Vzz_1e21_V_per_m2": 4.77, "asymmetry": 0.11}, "Au": {"Vzz_1e21_V_per_m2": -10.5, "asymmetry": 0.4, "Vzz_axis": "at 12° to its shortest bond (to Ag)", "isotope": "197Au", "quadrupole_coupling_size_MHz": 139, "highest_NQR_line_MHz": 71.4}}}, "ground_state": {"method": "r²SCAN", "program": "dft", "energy_above_hull_meV_per_atom": 27, "magnetic_order": "none"}, "notes_on_the_results": {"notes": ["By Löwdin's projections in the DFT code, Au's d orbitals hold 9.71 electrons, and dxy + dx²−y² − (dxz + dyz)/2 − dz² is 0.00, with z along the axis of Vzz. These counts move charge from anions to cations, so they compare only between sites with like neighbours, and to about 0.03 electron. A positive imbalance makes Vzz more positive, but uneven p orbitals, which aren't counted, often outweigh it.", "The gradient at Au is less sure than the known error says. Those of linear gold(I) were 11 to 38% too small, and those of square-planar gold(III) up to 1.9 mm/s off, most of all where the measured one is near zero.", "At Ba1, Ba2, Ba3 and Ag, a coarser mesh of k-points may change the gradient by up to a quarter, or by 0.04 × 10²¹ V/m² where it is small.", "Where the asymmetry is near 1, Vzz's sign and axis say little.", "The remaining notes are on the crystal's structure and ground state.", "The crystal's relaxation moved far from the starting structure."]}, "run_times": {"this_property": ["r²SCAN single point with electric field gradients (10 atoms, 960 k-points): 3.5 min on 16 vCPUs (Intel Xeon).", "r²SCAN single point with electric field gradients on a coarser k-mesh as a check (10 atoms, 490 k-points): 1.7 min on 16 vCPUs (Intel Xeon).", "r²SCAN single point (10 atoms, 240 k-points): 34 s on 16 vCPUs (AMD EPYC).", "Together these used 93 vCPU-minutes."]}}